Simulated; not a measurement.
{"formula": "MgMn6O12", "space_group": "Cc", "property": "Bader charges", "method": {"name": "r²SCAN+U (U = 1.7 eV on Mn), with Bader's analysis of the density", "program": "our DFT code", "known_error": "In our tests on over 100 crystals, our DFT code's and VASP's mean charges of an element differed by 0.01 e in the median, and by about 0.3 e at most, in perchlorates, where our DFT code's match a calculation with all the electrons."}, "notes": ["Sites are numbered by element in the order of the structure's list, and are given only where an element's atoms differ by 0.05 e or more.", "A Bader charge is not an oxidation state: in a salt it's usually smaller, and in an alloy it also counts how the atoms share the space.", "Our own script averages the atoms' charges, and gives any maximum of the density on a bond between two like atoms of a non-metal or metalloid to those atoms.", "The remaining notes are on the crystal's structure and ground state.", "In our tests on oxides, the gap in r²SCAN with a U missed measured ones by 0.5 eV on average, and was about as often too wide as too narrow.", "r²SCAN+U can choose the wrong magnetic order, or give one to a crystal that really has none."], "values": {"mean_charges_e": {"Mg": 1.76, "Mn": 1.96, "O": -1.13}, "charges_of_unlike_sites_e": {"Mn1": 1.88, "Mn2": 1.87, "Mn3": 1.99, "Mn4": 1.98, "Mn5": 2.02, "Mn6": 2.02, "O1": -1.13, "O2": -1.25, "O3": -1.16, "O4": -1.17, "O5": -1.06, "O6": -1.07, "O7": -1.12, "O8": -1.19, "O9": -1.14, "O10": -1.0, "O11": -1.11, "O12": -1.12}, "mean_basin_volumes_Å3": {"Mg": 4.7, "Mn": 7.2, "O": 12.4}}, "structure": {"cell": {"a": 9.745, "b": 5.67, "c": 14.284, "beta": 94.14}, "sites": [["Mg", "4a", 0.0007, 0.126, -0.0002], ["Mn", "4a", 0.0156, 0.1245, 0.3042], ["Mn", "4a", 0.0213, 0.3743, 0.8013], ["Mn", "4a", 0.2333, 0.3751, 0.4717], ["Mn", "4a", 0.2669, 0.1246, 0.9741], ["Mn", "4a", 0.2697, 0.1236, 0.6544], ["Mn", "4a", 0.2697, 0.373, 0.1544], ["O", "4a", 0.1045, 0.3735, 0.3725], ["O", "4a", 0.1063, 0.1251, 0.8785], ["O", "4a", 0.1544, 0.1114, 0.5348], ["O", "4a", 0.1542, 0.3607, 0.0352], ["O", "4a", 0.1753, 0.1246, 0.204], ["O", "4a", 0.1766, 0.3752, 0.7032], ["O", "4a", 0.3521, 0.1418, 0.4292], ["O", "4a", 0.3545, 0.3751, 0.5874], ["O", "4a", 0.3531, 0.3909, 0.9297], ["O", "4a", 0.3641, 0.1245, 0.091], ["O", "4a", 0.4127, 0.1241, 0.7478], ["O", "4a", 0.4149, 0.3738, 0.2466]], "relaxed_in": "r²SCAN+U (U = 1.7 eV on Mn)", "starting_structure": "a calculated one from the Materials Project"}, "ground_state": {"method": "r²SCAN+U", "program": "our DFT code", "energy_above_hull_meV_per_atom": 25, "magnetic_order": "antiferromagnetic"}, "run_times": {"this_property": ["Our DFT code, r²SCAN+U single point with Bader charges (38 atoms, 128 k-points, spin-polarised): 3.5 min on 16 vCPUs (AMD EPYC)."]}}